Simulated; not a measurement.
{"molecule": "Y(tBu)Cl2", "what": "How (tert-butyl)dichloroyttrium ionises, takes up an electron and breaks into ions, in the gas", "formula": "C4H9Cl2Y", "ligands": {"tBu": "tert-butyl"}, "about": "Each species is calculated as one molecule in vacuum, in its lowest form found. Molecules are chosen to fill series, and some have never been made.", "note": "Y(tBu)Cl2 has 1 further Y–C contact at a bonding distance (2.55 Å).", "series": ["The ions of M(tBu)Cl2, in the gas", "The ions of YCl2X, in the gas", "Ions by the loss of tBu from M(tBu)Cl2, in the gas", "Ions by the loss of X from YCl2X, in the gas", "Ions by the loss of Cl from M(tBu)Cl2, in the gas", "Ions by the loss of Cl from YCl2X, in the gas"], "method": {"program": "PySCF 2.15.1, with density fitting. Our own code converges most of its orbitals, by direct minimisation, moves the atoms, and does some of its sums in a faster order.", "structures": "Relaxed in ωB97X-D3(BJ) and def2-TZVP (def2-SVP on C and H past 12 atoms), with core potentials beyond Kr, and with diffuse s and p functions for an anion. Differences of its forces gave the harmonic vibrations. Hirshfeld's charges and spins rest on spherical, spin-restricted Hartree–Fock atoms in their ground configurations, with fractional fillings.", "search": "A neutral's shapes, conformers and spins were searched with the learned potential OrbMol-v2, and then with DFT. Each ion was relaxed in its likely spins, first in def2-SVP, from the neutral's structure, from forms that the potential proposed and, with up to 8 atoms, from stretched and bent ones. It's the lowest form that any start reached, even if its bonds changed. Other isomers weren't searched for, and may lie lower.", "energies": "Differences of single points on those structures, with all electrons and scalar relativity (X2C), in x2c-TZVPPall with diffuse s, p and d functions (on H, x2c-TZVPall with a diffuse s). Each electronic state is the lowest found in ωB97X-D3(BJ), and the other methods start from it. Open shells are unrestricted, and so is a singlet where that was found to lower it. The main method is ωB97M-V, whose VV10 term is added after convergence, and B2GP-PLYP is a double hybrid. Each species has the spin that is lowest in ωB97M-V, unless all three other functionals put another lower. PBE0, and r²SCAN more so, tend to spread a hole or an extra electron too widely, which makes such ions too stable. An anion counts only if it holds its electron, in ωB97M-V and at its own structure, since the energy of one that doesn't depends on the basis.", "CCSD(T)": "On BHandHLYP's determinant of the same state, in x2c-QZVPPall with diffuse s to f functions (on H, x2c-TZVPPall with diffuse s and p). The empty orbitals are cut to the natural ones with fillings over about 10⁻⁴, and MP2 adds the rest. The valence is correlated, with the outer core of groups 1 to 12 and the filled d shell of groups 13 and 14. It isn't extrapolated to a complete basis.", "shared_terms": "Every method's value includes the same spin–orbit shift, from two-component X2C with Boettger's screening, in a split-valence basis, with 30% exact and 70% non-collinear Slater exchange, whose spin part is scaled where a transition metal's spin would otherwise change. In tests that scaling itself lowered a state by up to 0.14 eV (2% of an ionisation energy), and which states had it isn't recorded. The shift can also miss much of a degenerate level's lowering, which matters most in small radicals of heavy metals. Adiabatic values and thresholds are for 0 K, with the same unscaled zero-point energies. Vertical ones have none. An affinity is positive where the anion lies below the neutral.", "neutrals_whose_search_was_refined_in_PBE0-D3(BJ)_in_dft": ["Y(tBu)Cl2", "YCl2", "tBu"]}, "checks_against_measurements": ["On 24 measured vertical ionisation energies of transition metals' compounds (d⁰ and d¹⁰ halides and oxides, metallocenes and two carbonyls), ωB97M-V is off by a mean of 0.22 eV (2.3%), which passes the limit of 5% that was set beforehand, as do its trends. It had no case like this one, so this counts as unchecked.", "On 23 measured adiabatic ionisation energies of transition metals' compounds (small oxides, carbonyls, Cp compounds and three monofluorides), ωB97M-V is off by a mean of 0.22 eV (2.9%), which passes the limit of 5% that was set beforehand, as do its trends. It had no case like this one, so this counts as unchecked.", "On 36 measured adiabatic electron affinities of transition metals' compounds (mostly oxides and carbonyls, with only two halides), ωB97M-V is off by a mean of 0.20 eV (9.8%), which passes the limit of 12% that was set beforehand, as do its trends. It had no case like this one, so this counts as unchecked.", "On 14 measured vertical detachment energies (two thirds of them of metal halides' closed-shell anions), ωB97M-V is off by a mean of 0.13 eV (2.7%), but that is too few to judge. It gave no value for 1 more. Its mean signed error is -2.0%, and its largest is 0.22 eV. Its differences between related molecules are 17% off, and 5 of the 5 that are clearly not zero have the right sign. The other methods' mean errors are PBE0-D3(BJ) 11.1% on 14, r²SCAN-D4 15.0% on 14, B2GP-PLYP-D3(BJ) 5.4% on 14, CCSD(T) 1.2% on 14.", "On 16 measured thresholds of dissociative ionisation (of halomethanes, three hydrides and three carbonyls), ωB97M-V is off by a mean of 0.25 eV (2.1%), which passes the limit of 3% that was set beforehand, as do its trends. It had no case like this one, so this counts as unchecked.", "Vertical affinities and the other thresholds have no check of their own."], "check_of_the_search": "120 of these molecules, of up to 25 atoms, were drawn at random and calculated again from other starts, with twice the search. Of 63 main-group ones, 59 kept their ionisation energies and adiabatic affinity within 0.05 eV (about 0.5% of an ionisation energy), and in 1 a value changed by over 0.2 eV or only one search found the ion. Of 57 with a transition metal, 54 kept their ionisation energies and adiabatic affinity within 0.05 eV (about 0.5% of an ionisation energy), and in none a value changed by over 0.2 eV or only one search found the ion.", "check_in_a_second_code": "Psi4 1.11 repeated ωB97M-V's single points for 56 small molecules drawn at random, from its own first guess and with no search for the electronic state. Of 99 adiabatic ionisation energies and affinities, 88 agree within 0.02 eV (about 0.2% of an ionisation energy, or 1% of an affinity), and 9 differ by over 0.1 eV. In 8 of those Psi4's total energies are the higher, as they would be if it stopped in a higher state. The median difference is 0.3 meV. ", "ionisation": {"vertical_ionisation_energy": {"eV": {"ωB97M-V": 8.06, "PBE0-D3(BJ)": 7.92, "r²SCAN-D4": 7.78, "B2GP-PLYP-D3(BJ)": 8.01, "CCSD(T)": 8.09}, "agreement": "They agree on its sign, and span 0.31 eV (4% of ωB97M-V's).", "of_which_eV": {"spin–orbit": 0.0}}, "adiabatic_ionisation_energy": {"eV": {"ωB97M-V": 7.28, "PBE0-D3(BJ)": 7.13, "r²SCAN-D4": 7.02, "B2GP-PLYP-D3(BJ)": 7.26, "CCSD(T)": 7.37}, "agreement": "They agree on its sign, and span 0.35 eV (5% of ωB97M-V's).", "of_which_eV": {"zero-point": -0.02, "spin–orbit": 0.0}}, "the_ion's_relaxation_from_the_neutral's_structure_in_ωB97M-V_eV": -0.77, "the_orbital_that_is_emptied_in_ωB97M-V": {"percent_on": {"C 2p": 60, "H 1s": 16, "Y 4d": 11, "beyond the free atoms' filled and partly filled shells": 5}, "rms_radius_Å": 1.7, "without_that_electron_it_is_a": "doublet"}}, "attachment": {"vertical_electron_affinity": {"eV": {"ωB97M-V": 0.62, "PBE0-D3(BJ)": 0.77, "r²SCAN-D4": 0.83, "B2GP-PLYP-D3(BJ)": 0.71, "CCSD(T)": 0.72}, "agreement": "They agree on its sign, and span 0.21 eV (34% of ωB97M-V's).", "of_which_eV": {"spin–orbit": 0.0}}, "adiabatic_electron_affinity": {"eV": {"ωB97M-V": 1.01, "PBE0-D3(BJ)": 1.14, "r²SCAN-D4": 1.2, "B2GP-PLYP-D3(BJ)": 1.11, "CCSD(T)": 1.17}, "agreement": "They agree on its sign, and span 0.19 eV (19% of ωB97M-V's).", "of_which_eV": {"zero-point": 0.03, "spin–orbit": 0.0}}, "anion's_vertical_detachment_energy": {"eV": {"ωB97M-V": 1.16, "PBE0-D3(BJ)": 1.29, "r²SCAN-D4": 1.29, "B2GP-PLYP-D3(BJ)": 1.24, "CCSD(T)": 1.32}, "agreement": "They agree on its sign, and span 0.16 eV (14% of ωB97M-V's).", "of_which_eV": {"spin–orbit": 0.0}}, "the_ion's_relaxation_from_the_neutral's_structure_in_ωB97M-V_eV": -0.36, "the_extra_electron's_orbital_in_the_relaxed_anion_in_ωB97M-V": {"percent_on": {"Y 5s": 41, "Y 4d": 30, "beyond the free atoms' filled and partly filled shells": 23}, "rms_radius_Å": 2.3, "without_that_electron_it_is_a": "singlet"}}, "breaking": {"a_threshold_is": "The least energy that an electron has to bring, for two parts at rest in their lowest forms. An ion can appear later than that, since no barrier or rate of breaking is calculated, and attachment happens only at the molecule's resonances, which aren't calculated either. A negative threshold means that the step gives out energy. To break a bond into neutrals or an ion pair, an electron usually has to excite the molecule first, which can take several eV more than the energy given. Only the breaks that are listed were calculated, and another, such as one within a ligand or the loss of H2 or HX, may need less.", "breaks": [{"parts": [{"species": "YCl2", "name": "yttrium dichloride", "spins": {"YCl2": "doublet", "YCl2⁺": "singlet", "YCl2⁻": "singlet"}, "in_ωB97M-V_eV": {"adiabatic ionisation energy": 6.56, "adiabatic electron affinity": 1.59}}, {"species": "tBu", "name": "tert-butyl radical", "spins": {"tBu": "doublet", "tBu⁺": "singlet", "tBu⁻": "singlet"}, "in_ωB97M-V_eV": {"adiabatic ionisation energy": 6.61, "adiabatic electron affinity": -0.14}}], "thresholds": [{"bond dissociation energy at 0 K": "Y(tBu)Cl2 → YCl2 + tBu", "eV": {"ωB97M-V": 2.55, "PBE0-D3(BJ)": 2.39, "r²SCAN-D4": 2.32, "B2GP-PLYP-D3(BJ)": 2.48, "CCSD(T)": 2.59}, "agreement": "They agree on its sign, and span 0.27 eV (11% of ωB97M-V's).", "of_which_eV": {"zero-point": -0.07, "spin–orbit": 0.0}}, {"dissociative ionisation": "e⁻ + Y(tBu)Cl2 → YCl2⁺ + tBu + 2 e⁻", "eV": {"ωB97M-V": 9.11, "PBE0-D3(BJ)": 8.97, "r²SCAN-D4": 8.84, "B2GP-PLYP-D3(BJ)": 9.11, "CCSD(T)": 9.23}, "agreement": "They agree on its sign, and span 0.39 eV (4% of ωB97M-V's).", "of_which_eV": {"zero-point": -0.06, "spin–orbit": 0.0}, "dissociation_energy_of_Y(tBu)Cl2⁺_into_these_in_ωB97M-V_eV": 1.83}, {"dissociative ionisation": "e⁻ + Y(tBu)Cl2 → YCl2 + tBu⁺ + 2 e⁻", "eV": {"ωB97M-V": 9.16, "PBE0-D3(BJ)": 9.14, "r²SCAN-D4": 9.1, "B2GP-PLYP-D3(BJ)": 9.19, "CCSD(T)": 9.4}, "agreement": "They agree on its sign, and span 0.30 eV (3% of ωB97M-V's).", "of_which_eV": {"zero-point": -0.06, "spin–orbit": 0.0}, "dissociation_energy_of_Y(tBu)Cl2⁺_into_these_in_ωB97M-V_eV": 1.89}, {"dissociative attachment": "e⁻ + Y(tBu)Cl2 → YCl2⁻ + tBu", "eV": {"ωB97M-V": 0.96, "PBE0-D3(BJ)": 1.03, "r²SCAN-D4": 1.13, "B2GP-PLYP-D3(BJ)": 0.96, "CCSD(T)": 0.95}, "agreement": "They agree on its sign, and span 0.18 eV (19% of ωB97M-V's).", "of_which_eV": {"zero-point": -0.08, "spin–orbit": 0.0}, "dissociation_energy_of_Y(tBu)Cl2⁻_into_these_in_ωB97M-V_eV": 1.97}, {"dissociative attachment": "e⁻ + Y(tBu)Cl2 → YCl2 + tBu⁻", "eV": {"ωB97M-V": 2.69, "PBE0-D3(BJ)": 2.64, "r²SCAN-D4": 2.55, "B2GP-PLYP-D3(BJ)": 2.62, "CCSD(T)": 2.61}, "agreement": "They agree on its sign, and span 0.14 eV (5% of ωB97M-V's).", "of_which_eV": {"zero-point": -0.13, "spin–orbit": 0.0}, "dissociation_energy_of_Y(tBu)Cl2⁻_into_these_in_ωB97M-V_eV": 3.7}, {"ion pair": "e⁻ + Y(tBu)Cl2 → YCl2⁻ + tBu⁺ + e⁻", "eV": {"ωB97M-V": 7.57, "PBE0-D3(BJ)": 7.78, "r²SCAN-D4": 7.91, "B2GP-PLYP-D3(BJ)": 7.67, "CCSD(T)": 7.76}, "agreement": "They agree on its sign, and span 0.34 eV (4% of ωB97M-V's).", "of_which_eV": {"zero-point": -0.07, "spin–orbit": 0.0}}]}, {"parts": [{"species": "Y(tBu)Cl", "name": "(tert-butyl)chloroyttrium", "spins": {"Y(tBu)Cl": "doublet"}, "notes": ["Its ions weren't calculated here.", "Y(tBu)Cl has 2 further Y–C contacts at a bonding distance (2.76, 2.77 Å) and 2 further Y–H contacts at a bonding distance (2.46, 2.48 Å)."]}, {"species": "Cl", "name": "chlorine atom", "spins": {"Cl": "doublet", "Cl⁺": "triplet", "Cl⁻": "singlet"}, "in_ωB97M-V_eV": {"adiabatic ionisation energy": 12.99, "adiabatic electron affinity": 3.59}}], "thresholds": [{"bond dissociation energy at 0 K": "Y(tBu)Cl2 → Y(tBu)Cl + Cl", "eV": {"ωB97M-V": 5.45, "PBE0-D3(BJ)": 5.31, "r²SCAN-D4": 5.36, "B2GP-PLYP-D3(BJ)": 5.39, "CCSD(T)": 5.39}, "agreement": "They agree on its sign, and span 0.14 eV (3% of ωB97M-V's).", "of_which_eV": {"zero-point": -0.04, "spin–orbit": -0.04}}, {"dissociative ionisation": "e⁻ + Y(tBu)Cl2 → Y(tBu)Cl + Cl⁺ + 2 e⁻", "eV": {"ωB97M-V": 18.44, "PBE0-D3(BJ)": 18.28, "r²SCAN-D4": 18.39, "B2GP-PLYP-D3(BJ)": 18.28, "CCSD(T)": 18.3}, "agreement": "They agree on its sign, and span 0.16 eV (1% of ωB97M-V's).", "of_which_eV": {"zero-point": -0.04, "spin–orbit": -0.01}, "dissociation_energy_of_Y(tBu)Cl2⁺_into_these_in_ωB97M-V_eV": 11.16}, {"dissociative attachment": "e⁻ + Y(tBu)Cl2 → Y(tBu)Cl + Cl⁻", "eV": {"ωB97M-V": 1.87, "PBE0-D3(BJ)": 1.79, "r²SCAN-D4": 1.79, "B2GP-PLYP-D3(BJ)": 1.88, "CCSD(T)": 1.87}, "agreement": "They agree on its sign, and span 0.09 eV (5% of ωB97M-V's).", "of_which_eV": {"zero-point": -0.04, "spin–orbit": 0.0}, "dissociation_energy_of_Y(tBu)Cl2⁻_into_these_in_ωB97M-V_eV": 2.87}]}], "notes": ["Some or all of the channels that give an ion of Y(tBu)Cl are missing here, and they may need much less than those given."]}, "structures": [{"species": "Y(tBu)Cl2", "spin": "singlet", "in_ωB97X-D3(BJ)": {"parts": [{"part": "Y", "count": 1, "Hirshfeld_charge_e": 0.76}, {"part": "tBu", "count": 1, "distances_Å": {"Y–C": 2.28}, "Hirshfeld_charge_e": -0.1}, {"part": "Cl", "count": 2, "distances_Å": {"Y–Cl": 2.465}, "Hirshfeld_charge_e": -0.33}], "angles_degrees": {"C–Y–Cl": [115], "Cl–Y–Cl": [129]}, "zero_point_energy_eV": 3.307, "atoms_Å": "Y 0.000 0.000 0.000; C 0.933 -1.631 -2.717; C 1.349 -0.514 -1.765; C 2.219 -1.079 -0.623; C 2.080 0.624 -2.473; H 0.273 -1.246 -3.511; H 0.383 -2.439 -2.202; H 1.805 -2.100 -3.220; H 1.710 -1.900 -0.062; H 2.522 -0.296 0.115; H 3.173 -1.522 -0.957; H 2.353 1.442 -1.782; H 1.451 1.066 -3.263; H 3.018 0.282 -2.958; Cl 0.221 2.305 0.845; Cl -1.733 -1.679 0.503"}}, {"species": "Y(tBu)Cl2⁺", "spin": "doublet", "⟨S²⟩_in_ωB97M-V": 0.75, "starts_relaxed": {"by the learned potential": 22, "by DFT": 3}, "in_ωB97X-D3(BJ)": {"parts": [{"part": "Y", "count": 1, "Hirshfeld_charge_e": 0.89, "Hirshfeld_spin": 0.12}, {"part": "tBu", "count": 1, "distances_Å": {"Y–C": 2.497}, "Hirshfeld_charge_e": 0.55, "Hirshfeld_spin": 0.86}, {"part": "Cl", "count": 2, "distances_Å": {"Y–Cl": 2.385}, "Hirshfeld_charge_e": -0.22, "Hirshfeld_spin": 0.0}], "angles_degrees": {"C–Y–Cl": [108, 120], "Cl–Y–Cl": [124]}, "zero_point_energy_eV": 3.288, "atoms_Å": "Y 0.000 0.000 0.000; C 1.068 -1.303 -2.325; C 1.931 -0.348 -1.544; C 2.513 -0.824 -0.233; C 2.561 0.821 -2.225; H 0.488 -0.801 -3.117; H 0.393 -1.931 -1.701; H 1.704 -2.054 -2.836; H 1.904 -1.601 0.281; H 2.742 0.009 0.460; H 3.480 -1.334 -0.403; H 2.863 1.604 -1.512; H 1.907 1.259 -2.994; H 3.483 0.491 -2.745; Cl 0.265 2.126 1.046; Cl -1.012 -1.885 1.065"}}, {"species": "Y(tBu)Cl2⁻", "spin": "doublet", "⟨S²⟩_in_ωB97M-V": 0.75, "starts_relaxed": {"by the learned potential": 22, "by DFT": 2}, "in_ωB97X-D3(BJ)": {"parts": [{"part": "Y", "count": 1, "Hirshfeld_charge_e": 0.17, "Hirshfeld_spin": 0.85}, {"part": "tBu", "count": 1, "distances_Å": {"Y–C": 2.327}, "Hirshfeld_charge_e": -0.39, "Hirshfeld_spin": 0.12}, {"part": "Cl", "count": 2, "distances_Å": {"Y–Cl": 2.519}, "Hirshfeld_charge_e": -0.39, "Hirshfeld_spin": 0.02}], "angles_degrees": {"C–Y–Cl": [105, 106], "Cl–Y–Cl": [115]}, "zero_point_energy_eV": 3.28, "atoms_Å": "Y 0.000 0.000 0.000; C 0.416 -1.869 -2.912; C 1.044 -1.069 -1.784; C 1.978 -1.914 -0.920; C 1.785 0.168 -2.287; H -0.290 -1.252 -3.496; H -0.153 -2.732 -2.523; H 1.170 -2.270 -3.629; H 1.502 -2.861 -0.611; H 2.281 -1.389 0.019; H 2.939 -2.161 -1.423; H 2.081 0.855 -1.456; H 1.165 0.761 -2.980; H 2.743 -0.072 -2.802; Cl -1.519 1.726 -1.030; Cl -1.174 -1.822 1.282"}}], "run_times": ["ωB97X-D3(BJ) relaxations of a neutral species, with its vibrations, and its single points in four functionals and with spin–orbit coupling, and its ions at that structure, its Hartree–Fock orbitals and its dipole in small fields, in PySCF (16 atoms): 937 s on 8 vCPUs (AMD EPYC).", "CCSD(T) in a quadruple-zeta basis, in PySCF, 6 runs (16 atoms): 646 to 10,488 s each on 32 vCPUs (AMD EPYC, Intel Xeon).", "search over the ions' shapes, conformers and spins, with the learned potential OrbMol-v2, 3 runs (3 to 16 atoms): 22 to 71 s each on 4 vCPUs (AMD EPYC).", "ωB97X-D3(BJ) relaxations of a cation, with its vibrations, and its single points in four functionals and with spin–orbit coupling, in PySCF (16 atoms): 961 s on 8 vCPUs (AMD EPYC).", "ωB97X-D3(BJ) relaxations of an anion, with its vibrations, and its single points in four functionals and with spin–orbit coupling, in PySCF (16 atoms): 1,005 s on 8 vCPUs (AMD EPYC).", "ωB97X-D3(BJ) relaxations of a neutral species, with its vibrations, and its single points in four functionals and with spin–orbit coupling, and its ions at that structure, its Hartree–Fock orbitals and its dipole in small fields, in PySCF, 3 runs (1 to 13 atoms): 20 to 315 s each on 4 vCPUs (AMD EPYC).", "CCSD(T) in a quadruple-zeta basis, in PySCF, 6 runs (3 to 13 atoms): 47 to 419 s each on 8 vCPUs (AMD EPYC).", "ωB97X-D3(BJ) relaxations of a cation, with its vibrations, and its single points in four functionals and with spin–orbit coupling, in PySCF, 3 runs (1 to 13 atoms): 14 to 149 s each on 4 vCPUs (AMD EPYC).", "ωB97X-D3(BJ) relaxations of an anion, with its vibrations, and its single points in four functionals and with spin–orbit coupling, in PySCF, 3 runs (1 to 13 atoms): 13 to 297 s each on 4 vCPUs (AMD EPYC).", "search over shapes, conformers and spins, with the learned potential OrbMol-v2 (15 atoms): 33 s on 4 vCPUs (AMD EPYC).", "ωB97X-D3(BJ) relaxations of a neutral species, with its vibrations, and its single points in four functionals and with spin–orbit coupling, in PySCF (15 atoms): 641 s on 8 vCPUs (AMD EPYC).", "CCSD(T) in a quadruple-zeta basis, in PySCF (15 atoms): 3,348 s on 16 vCPUs (AMD EPYC).", "CCSD(T) in a quadruple-zeta basis, in PySCF, 3 runs (1 atoms): 6 to 10 s each on 4 vCPUs (AMD EPYC)."]}